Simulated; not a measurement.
{"formula": "La5Nb2O12", "space_group": "C2/m", "property": "Raman spectrum", "method": {"name": "harmonic modes at Γ, from force constants by displacements in r²SCAN, and Raman tensors by perturbation theory in PBEsol, with Placzek's formula for a powder's areas at 532 nm and 300 K, off resonance", "program": "The DFT code, with our own scripts for the modes, their symmetries and their areas", "known_error": "In our tests on 11 magnets with a gap, ten of them with a U, half of 62 measured Raman lines were met within 1.2%, and nine in ten within 3.8%."}, "notes": ["Strongest means of largest area. Widths aren't calculated, and a narrow line may stand taller.", "At third order the DFT code takes a magnet only in a GGA without a U, whose gap is usually far too narrow, and the response may then be several times too large. So the lines' areas, the permittivity and any longitudinal frequency are unsettled, and nothing that rests on them counts as a value.", "Only a few kinds of bond are examined in naming a mode's motion, so it may also stretch others.", "The magnetic order has less symmetry than the atoms, and the modes are averaged over its domains, so any splitting that it causes is left out.", "Scattering by magnons is left out.", "The remaining notes are on the crystal's structure and ground state.", "r²SCAN can choose the wrong magnetic order, or give one to a crystal that really has none."], "caution": "Some of these results are doubtful; see the notes after them.", "values": {"lines_allowed_by_symmetry": 27, "strongest_line_cm-1": null, "strongest_line_percent_of_area": null, "strongest_line_efficiency_1e-9_per_cm_per_sr": null, "total_efficiency_1e-9_per_cm_per_sr": null, "lines": [{"frequency_cm-1": 102, "symmetry": "Bg", "area_percent_of_strongest": null, "kinetic_energy_and_motion": "La 64%, Nb 33%"}, {"frequency_cm-1": 106, "symmetry": "Ag", "area_percent_of_strongest": null, "kinetic_energy_and_motion": "La 98%"}, {"frequency_cm-1": 133, "symmetry": "Ag", "area_percent_of_strongest": null, "kinetic_energy_and_motion": "La 98%"}, {"frequency_cm-1": 137, "symmetry": "Bg", "area_percent_of_strongest": null, "kinetic_energy_and_motion": "Nb 70%, La 27%"}, {"frequency_cm-1": 142, "symmetry": "Ag", "area_percent_of_strongest": null, "kinetic_energy_and_motion": "La 95%"}, {"frequency_cm-1": 167, "symmetry": "Bg", "area_percent_of_strongest": null, "kinetic_energy_and_motion": "La 74%, Nb 23%"}, {"frequency_cm-1": 183, "symmetry": "Ag", "area_percent_of_strongest": null, "kinetic_energy_and_motion": "La 54%, O 45%"}, {"frequency_cm-1": 206, "symmetry": "Ag", "area_percent_of_strongest": null, "kinetic_energy_and_motion": "O 59%, La 40%"}, {"frequency_cm-1": 207, "symmetry": "Bg", "area_percent_of_strongest": null, "kinetic_energy_and_motion": "O 95%"}, {"frequency_cm-1": 236, "symmetry": "Bg", "area_percent_of_strongest": null, "kinetic_energy_and_motion": "Nb 39%, O 34%, La 27%"}, {"frequency_cm-1": 269, "symmetry": "Bg", "area_percent_of_strongest": null, "kinetic_energy_and_motion": "O 95%"}, {"frequency_cm-1": 279, "symmetry": "Ag", "area_percent_of_strongest": null, "kinetic_energy_and_motion": "Nb 55%, O 39%"}, {"frequency_cm-1": 308, "symmetry": "Bg", "area_percent_of_strongest": null, "kinetic_energy_and_motion": "O 99%"}, {"frequency_cm-1": 310, "symmetry": "Bg", "area_percent_of_strongest": null, "kinetic_energy_and_motion": "O 89%"}, {"frequency_cm-1": 317, "symmetry": "Ag", "area_percent_of_strongest": null, "kinetic_energy_and_motion": "O 94%"}, {"frequency_cm-1": 330, "symmetry": "Bg", "area_percent_of_strongest": null, "kinetic_energy_and_motion": "O 98%"}, {"frequency_cm-1": 333, "symmetry": "Ag", "area_percent_of_strongest": null, "kinetic_energy_and_motion": "O 98%"}, {"frequency_cm-1": 386, "symmetry": "Ag", "area_percent_of_strongest": null, "kinetic_energy_and_motion": "O 85%"}, {"frequency_cm-1": 389, "symmetry": "Ag", "area_percent_of_strongest": null, "kinetic_energy_and_motion": "O 86%"}, {"frequency_cm-1": 407, "symmetry": "Bg", "area_percent_of_strongest": null, "kinetic_energy_and_motion": "O 100%; stretches Nb–O"}, {"frequency_cm-1": 424, "symmetry": "Bg", "area_percent_of_strongest": null, "kinetic_energy_and_motion": "O 97%; stretches Nb–O"}, {"frequency_cm-1": 436, "symmetry": "Ag", "area_percent_of_strongest": null, "kinetic_energy_and_motion": "O 99%"}, {"frequency_cm-1": 454, "symmetry": "Ag", "area_percent_of_strongest": null, "kinetic_energy_and_motion": "O 95%; stretches Nb–O"}, {"frequency_cm-1": 501, "symmetry": "Ag", "area_percent_of_strongest": null, "kinetic_energy_and_motion": "O 99%"}, {"frequency_cm-1": 515, "symmetry": "Bg", "area_percent_of_strongest": null, "kinetic_energy_and_motion": "O 85%; stretches Nb–O"}, {"frequency_cm-1": 616, "symmetry": "Ag", "area_percent_of_strongest": null, "kinetic_energy_and_motion": "O 95%; stretches Nb–O"}, {"frequency_cm-1": 711, "symmetry": "Ag", "area_percent_of_strongest": null, "kinetic_energy_and_motion": "O 100%; stretches Nb–O"}], "optical_modes_by_where_symmetry_allows_them": {"Raman": "15Ag + 12Bg", "infrared": "11Au + 16Bu"}, "mean_electronic_permittivity_in_PBEsol": null}, "structure": {"cell": {"a": 12.962, "b": 6.118, "c": 7.857, "beta": 107.49}, "sites": [["La", "2a", 0, 0, 0], ["La", "4i", 0.3078, 0, 0.1408], ["La", "4i", 0.3085, 0, 0.6691], ["Nb", "4h", 0, 0.2334, 0.5], ["O", "4i", 0.0016, 0, 0.6853], ["O", "4i", 0.4989, 0, 0.6723], ["O", "8j", 0.1561, 0.2496, 0.0789], ["O", "8j", 0.1577, 0.261, 0.5776]], "relaxed_in": "r²SCAN", "starting_structure": "a calculated one from the Alexandria database"}, "ground_state": {"method": "r²SCAN", "program": "dft", "energy_above_hull_meV_per_atom": 13, "magnetic_order": "antiferromagnetic"}, "notes_on_the_results": {"notes": ["By the unsettled areas, the line of largest area, at 279 cm⁻¹ and of symmetry Ag, has an efficiency of 1419741 × 10⁻⁹ per cm and steradian, and 66% of the area of all the lines. Together, they have 2148499 × 10⁻⁹ per cm and steradian.", "In the vibration at 279 cm⁻¹, with the largest move of an atom taken as 0.1 Å, the first-order changes of length include −0.01 to +0.02 Å for Nb–O (1.96 to 2.12 Å long, and changing most at 2.03) and −0.08 to +0.08 Å for La–O (2.42 to 2.58 Å long, and changing most at 2.46).", "For the three strongest lines by the unsettled areas, the sites with at least 15% of the kinetic energy are: Nb (55%) and O4 (21%) in the Ag line at 279 cm⁻¹; O2 (74%) and O4 (16%) in the Ag line at 454 cm⁻¹; O3 (41%) and O4 (36%) in the Ag line at 386 cm⁻¹. An element's sites are numbered in the structure's order.", "With a least direct gap of only 0.51 eV in PBEsol, the Raman strengths are rough, and in our test a gap of 1.2 eV gave ZnO the wrong strongest line. They grow fast as a gap narrows, so any error in the gap shows in them, and a laser of 2.33 eV that is near the real gap, or above it, gives other strengths, by resonance.", "A separate calculation of its harmonic spectrum, by frozen waves, found no imaginary mode at its own wavevectors.", "The remaining notes are on the crystal's structure and ground state.", "Where a spin is spread over several atoms, as here, the gap in r²SCAN was typically about half of HSE06's in our tests."]}, "run_times": {"this_property": ["r²SCAN finite-difference Γ-point phonons with their ground state (38 atoms, 48 k-points, spin-polarised): 41 min on 16 vCPUs (AMD EPYC).", "PBEsol single point, 2 runs (38 atoms, spin-polarised): 8 s (18 k-points) and 29 s (72 k-points) on 16 vCPUs (AMD EPYC).", "PBEsol DFPT Raman tensors and χ⁽²⁾ with their ground state (38 atoms, 36 k-points, 288-point k-mesh for the field's response in a reduced basis, spin-polarised): 5.4 h on 32 vCPUs (Intel Xeon).", "PBEsol single point with band energies, 2 runs (38 atoms, 72 k-points, spin-polarised): 82 s (bands at 91 k-points) and 2.1 min (bands at 155 k-points) on 16 vCPUs (AMD EPYC).", "Together these used 185 vCPU-hours."]}}